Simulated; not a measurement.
{"formula": "Y4AsS3", "space_group": "I4/mmm", "property": "relaxed structure and formation energy", "method": {"name": "r²SCAN", "program": "dft", "known_error": "On compounds other than oxides and halides in our tests, it missed measured formation enthalpies by 0.06 eV per atom and volumes by 1.6% on average. Its competing phases and elements may have used any of our builds. Put on one zero, their energies agreed within 0.13 meV per atom in nine of ten, but about one magnetic run in fifty ended in another state."}, "notes": ["A learned potential took the relaxation's first steps, and DFT finished it. No distortion of lower symmetry was looked for, except any that an order of spins or orbitals brings, so the crystal may be unstable against one.", "The hull is built from a list of measured and predicted phases of these elements, in the same method. Most of those were relaxed by a learned potential and then loosely by DFT, which in a few left the potential's cell as it was.", "In our tests the cohesive energies of 22 transition metals missed by 0.4 eV per atom on average, and a compound carries its elements' errors in proportion.", "The states at the Fermi level are averaged over about 0.1 eV.", "A label such as Y1 counts that element's sites, in the structure's order.", "The formation energy is relative to hcp Y (ferromagnetic in r²SCAN, unlike the real metal; the moments lower that metal by about 40 meV per Y atom), black As (not its usual form) and orthorhombic S₈.", "Our list of phases has no other structure of this formula, so none was compared."], "values": {"formation_energy_eV_per_atom": -2.172, "energy_above_hull_meV_per_atom": 0, "cohesive_energy_eV_per_atom": 5.7, "band_gap_eV": 0.0, "states_at_fermi_level_per_eV_per_atom": 0.41, "unenhanced_sommerfeld_coefficient_mJ_per_K2_per_mol_of_atoms": 0.96, "density_g_per_cm3": 4.96, "volume_Å3_per_atom": 22.03, "magnetic_order": "none", "dimensions_of_bonding": 3, "is_polar": false, "nearest_neighbours_Å": {"Y–S": 2.79, "Y–As": 2.8}, "neighbours": {"Y1": "4 S at 2.80 Å and 2 As at 2.80 Å [YS₄As₂ octahedron]", "Y2": "5 S (1 at 2.79 and 4 at 2.80 Å) and 1 As at 2.81 Å [YS₅As octahedron]", "As": "6 Y (4 at 2.80 and 2 at 2.81 Å)", "S1": "6 Y (2 at 2.79 and 4 at 2.80 Å)", "S2": "6 Y at 2.80 Å"}, "shortest_distances_of_other_pairs_Å": {"Y–Y": 3.96}, "lowest_mixture_of_other_formulas": [{"formula": "Y3AsS2", "space_group": "Immm", "share_of_atoms": 0.5, "formation_energy_eV_per_atom": -2.14, "structure_is_from": "Alexandria"}, {"formula": "Y6AsS5", "space_group": "C2/m", "share_of_atoms": 0.5, "formation_energy_eV_per_atom": -2.202, "structure_is_from": "Alexandria"}], "energy_above_that_mixture_meV_per_atom": -1}, "structure": {"cell": {"a": 5.608, "c": 11.207}, "sites": [["Y", "4c", 0, 0.5, 0], ["Y", "4e", 0, 0, 0.2508], ["As", "2a", 0, 0, 0], ["S", "2b", 0, 0, 0.5], ["S", "4d", 0, 0.5, 0.25]], "relaxed_in": "r²SCAN", "before_relaxation": {"source": "a calculated one, made by putting other elements into a structure from the Materials Project or the Crystallography Open Database and relaxing it with the learned potential PET-OMat", "space_group": "I4/mmm", "cell": {"a": 5.606, "c": 11.211}, "sites": [["Y", "4c", 0, 0.5, 0], ["Y", "4e", 0, 0, 0.2526], ["As", "2a", 0, 0, 0], ["S", "2b", 0, 0, 0.5], ["S", "4d", 0, 0.5, 0.25]]}}, "notes_on_the_results": {"notes": ["Through its 2 As and 4 S, Y1 shares edges with 12 Y, and corners with 6 Y (Y–S/As–Y 180°). Through its 1 As and 5 S, Y2 shares edges with 12 Y, and corners with 6 Y (Y–S/As–Y 180°).", "The relaxed crystal is itself among the listed phases, one built by analogy with a form of Y₄AsSe₃.", "No lower state came from starting with parallel spins."]}, "run_times": {"relaxation_and_ground_state": ["r²SCAN single point, 5 runs (8 atoms): from 6 s (75 k-points, spin-polarised) to 11 s (200 k-points, spin-polarised, light settings) on 4 vCPUs (AMD EPYC), summing to 47 s.", "r²SCAN relaxation (8 atoms, 245 k-points, 4 steps): 8 s on 4 vCPUs (AMD EPYC).", "r²SCAN single point with band energies (8 atoms, 245 k-points, bands at 114 k-points): 20 s on 4 vCPUs (AMD EPYC).", "Together these used 5.0 vCPU-minutes."]}}